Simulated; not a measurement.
{"formula": "Ra2Cu2O3", "space_group": "C2/m", "property": "refractive index and optical absorption", "method": {"name": "r²SCAN by independent particles, moved to HSE06's gap, without excitons, local fields, phonons or spin–orbit coupling", "program": "dft", "known_error": "In our tests on 54 crystals with direct gaps over 1.2 eV, it missed the refractive index measured below the gap by 3% on average, while Abbe numbers were about a quarter too high, and absorption near the edge was often only half the measured."}, "notes": ["The onsets share the error of HSE06's gap. In our tests on 80 compounds of Cu or Ag, HSE06 missed the measured gap by 0.35 eV on average, and was usually too narrow.", "The remaining notes are on the crystal's structure and ground state.", "Nearly all the compounds of Ra from which the hull is built are copies of like elements' compounds, so a missing competing phase is likelier than usual.", "r²SCAN binds monovalent Cu in oxides too weakly against divalent Cu and the metal, by about 0.1 eV for each Cu atom in our test against measurement. So it makes Cu₂O unstable against CuO and Cu, though the real one is stable.", "r²SCAN puts Cu's and Ag's filled d levels too high, so such a compound's gap is typically 0.8 to 1.5 eV too narrow, and can close."], "structure": {"cell": {"a": 13.588, "b": 4.211, "c": 5.659, "beta": 101.41}, "sites": [["Ra", "4i", 0.3664, 0, 0.7078], ["Cu", "4i", 0.0839, 0, 0.7887], ["O", "2a", 0, 0, 0], ["O", "4i", 0.1693, 0, 0.5922]], "relaxed_in": "r²SCAN", "starting_structure": "a guess, made by putting other elements into another crystal's structure, with its cell estimated from like compounds, by learned potentials and a fit to DFT's volumes"}, "values": {"refractive_index_at_long_wavelengths": 1.96, "electronic_permittivity": 3.82, "refractive_index_at_589_nm": 2.02, "refractive_index_at_589_nm_by_polarisation": {"perpendicular to the ab plane": 2.01, "along b": 2.02, "along a": 2.04}, "birefringence_at_long_wavelengths": 0.024, "birefringence_at_589_nm": 0.032, "abbe_number": 19, "onset_of_direct_absorption_at_1_per_μm_eV": 3.66, "onset_above_band_gap_eV": 0.57, "onset_of_direct_absorption_at_10_per_μm_eV": 4.22, "direct_absorption_at_589_nm_per_μm": 0, "efficiency_of_an_ideal_solar_cell_0.5_μm_thick_by_direct_absorption_percent": 0.7}, "ground_state": {"method": "r²SCAN", "program": "dft", "energy_above_hull_meV_per_atom": 3, "magnetic_order": "none"}, "notes_on_the_results": {"notes": ["Every transition is moved up by 1.40 eV, which makes the least direct gap 3.41 eV, as in HSE06. The band gap in HSE06 is 3.09 eV, and without phonons nothing is absorbed between the two.", "The transition across r²SCAN's least direct gap, at Γ, is weak: its Kane energy 2|p|²/m is 0.01 eV, as a mean over polarisations. The first transition at that point whose mean Kane energy is 1 eV or more lies 1.26 eV higher.", "Some polarisation reaches 1 per μm at 3.62 eV, and at 3.75 eV all of them do, a spread of 0.13 eV. The first polarisation lies along b and the last at 15° from c, 90° apart.", "Up to 10 eV, the mean ε₂, smoothed by 0.1 eV, has peaks of 6.3 at 5.4 eV, 3.6 at 6.7 eV and 3.2 at 8.7 eV.", "Sunlight (AM1.5G) offers 1.4 mA/cm² above the band gap of 3.09 eV, of which a film 500 nm thick on a mirror, with no reflection at its front, absorbs 0.3 by direct transitions. With only the radiative loss of a perfect absorber with that gap, a film's efficiency would be 0.7%. With so indirect a gap a real film also absorbs with a phonon's help, as silicon does, and could be far more efficient."]}, "run_times": {"this_property": ["HSE06 single point with band energies (7 atoms, 72 k-points, bands at 4 k-points): 14 s on 16 vCPUs (Intel Xeon).", "r²SCAN single point with independent-particle optics, 2 runs (7 atoms, 120 k-points): 31 s (1 k-point for the optics, 23 empty bands) and 8.8 min (41 empty bands, k·p interpolation between the k-points) on 4 vCPUs (Intel Xeon).", "Together these used 41 vCPU-minutes."]}}